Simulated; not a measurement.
{"formula": "Cu2MgSiTeSe3", "space_group": "Cm", "property": "point defect", "of": {"defect": "N on Se's site", "site": ["Se", "2a", 0.885, 0, 0.7397]}, "method": {"name": "HSE06 supercell at one k-point, with the atoms held where r²SCAN left them after a search in PBEsol, and corrected for its size", "program": "VASP 6.6.1, with our DFT code for the band gap and the permittivities, and pydefect 0.10.1 for the correction", "known_error": "Only two deep acceptors' levels were checked, which were 0.06 and 0.13 eV deeper than measured; it binds localised holes less deeply than our study in r²SCAN, by up to 2 eV in the widest gaps."}, "notes": ["Charges from +1 to −1 were calculated, in a supercell of 48 atoms whose images lie 10.7 Å apart. There, at one mean-value k-point, away from Γ, VASP relaxed eleven defect structures with PBEsol, and then, with r²SCAN, the best at each charge that the defect held. A relaxation stops, often at its first step in the second functional, once it is predicted to gain under 4 meV more in the first or 8 meV in the second, and that gain is counted. One that runs out of steps may have up to 50 meV left. The size correction (after Kumagai and Oba) uses a static permittivity of 9.5 to 10.0 by axis. Of two sites it is on the one that is lowest at a charge of −1, by 0.14 eV in PBEsol. Its other charges were started only there, and on another site its levels may differ.", "Only the nearest neighbours are listed, so longer bonds may be left out.", "The remaining notes are on the crystal's structure and ground state.", "r²SCAN puts Cu's and Ag's filled d levels too high, so such a compound's gap is typically 0.6 to 1.1 eV too narrow, and can close."], "values": {"host_band_gap_eV": 1.78, "stable_charges": [0, -1], "further_charges_may_be_stable": true, "transition_levels": [{"charges": "0/-1", "above_valence_band_eV": 0.42, "below_conduction_band_eV": 1.36}]}, "structure": {"cell": {"a": 8.221, "b": 8.182, "c": 6.846, "beta": 125.95}, "sites": [["Cu", "4b", 0, 0.2374, 0], ["Mg", "2a", 0.4959, 0, 0.4671], ["Si", "2a", 0.9797, 0, 0.4823], ["Te", "2a", 0.3571, 0, 0.7535], ["Se", "2a", 0.885, 0, 0.7397], ["Se", "4b", 0.3611, 0.2746, 0.2292]], "relaxed_in": "r²SCAN", "starting_structure": "a calculated one from the Open Quantum Materials Database"}, "ground_state": {"method": "r²SCAN", "program": "our DFT code", "energy_above_hull_meV_per_atom": 49, "magnetic_order": "none"}, "notes_on_the_results": {"notes": ["VASP then ran HSE06 on three of the defect's structures and on the perfect cell, with the atoms held. Those are the states that were stable in r²SCAN or might become so, and the hybrid hasn't tested any other charge. The valence-band top is the perfect cell's highest level, moved by r²SCAN's step from its k-point to the true top, and the gap of 1.8 eV is HSE06's by our DFT code. These values leave out spin–orbit coupling, which narrows the ground state's gap by 0.04 eV.", "As the Fermi level rises through the gap, the defect's charge goes from 0 to −1. (0/−1) lies 0.42 eV above the valence-band top and 1.36 eV below the conduction-band bottom. No positive state was found to be stable in the gap (but no starting structure put a second hole into the first one's distortion).", "Counting from the valence-band top, the study from r²SCAN's energies, in the same gap, has (0/−1) at 0.51 eV. That study's energy at a charge of 0 isn't plain r²SCAN's, whose self-interaction tends to spread a carrier. The trapped hole's energy is taken from its orbital, as calculated in the same structure without that carrier.", "At a charge of −1, it has 1 Si at 1.69 Å, 2 Cu at 1.99 Å and 1 Mg at 2.04 Å, where Se had 1 Si at 2.31 Å, 2 Cu at 2.42 Å and 1 Mg at 2.59 Å, and lies 0.3 Å off the site. At a charge of 0, with one unpaired electron and 66% of the atoms' spin on two Cu and one N, it has 1 Si at 1.71 Å, 2 Cu at 1.94 Å and 1 Mg at 2.08 Å, where Se had 1 Si at 2.31 Å, 2 Cu at 2.42 Å and 1 Mg at 2.59 Å, and lies 0.4 Å off the site, and 2 Cu atoms have moved 0.9 Å towards the defect's site.", "With self-interaction taken out, the study in r²SCAN traps a hole 0.51 eV from the valence-band top, at a charge of 0. Methods can differ by half an eV or more on such a carrier, even on one structure."]}, "run_times": {"this_property": ["Our DFT code, r²SCAN single point (8 atoms, 60 k-points): 10 s on 4 vCPUs (AMD EPYC).", "Our DFT code, HSE06 single point with band energies (8 atoms, 75 k-points, bands at 4 k-points): 1.7 min on 16 vCPUs (AMD EPYC).", "Our DFT code, r²SCAN single point with band energies (8 atoms, 5×5×5 k-mesh, bands at 4 k-points): 16 s on 4 vCPUs (AMD EPYC).", "Our DFT code, r²SCAN DFPT Γ-point phonons, permittivity and Born charges with their ground state (8 atoms, 128 k-points, 432-point k-mesh for the density and further k-points of its own for the field's response): 2.3 min on 16 vCPUs (AMD EPYC).", "pydefect, finite-size charge corrections, 17 runs: 2 to 4 s each on 4 vCPUs, summing to 50 s.", "Its runs, timed or not, include those on the perfect crystal, and the semilocal search for the defect's structures."]}}